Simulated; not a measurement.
{"formula": "Cs2TlCuF6", "space_group": "I4/mmm", "property": "electric field gradients and quadrupole couplings", "method": {"name": "r²SCAN+U (U = 3 eV on Cu)", "program": "dft", "known_error": "In our tests on 74 crystals, none a known magnet or with a U, 83 quadrupole couplings lay typically 10% from the measured ones, but small ones can be far off, and in four salts with nearly degenerate d orbitals Fe's Mössbauer splittings were mostly 1.6 to 3 times too large."}, "notes": ["The gradients are for atoms at rest. Vzz is the tensor's principal value of largest size. A coupling is the size of eQVzz/h, for the isotope's tabulated quadrupole moment Q (Stone, IAEA, INDC(NDS)-0833, 2021). A site's number counts its element's sites in the structure's order.", "Spin–orbit coupling is left out, which can move the gradients at and beside Tl. In our tests it moved some heavy elements' by next to nothing, and Bi's in Bi₂Se₃ by over half.", "We haven't compared a gradient at Tl with measurement, so the known error doesn't cover it.", "The gradients are those of the magnetic state, whose order, uneven filling of the orbitals or slight distortion can give a site a gradient or an asymmetry that the structure's symmetry forbids. Where it makes a site's atoms differ, the largest is given. An NQR line leaves out the hyperfine field of that order, which would split it.", "The remaining notes are on the crystal's structure and ground state.", "In our tests on five chlorides and bromides, the gap in r²SCAN with a U was up to 1.5 eV too narrow. We have tested no fluoride, whose gap may be several eV too narrow.", "r²SCAN+U can choose the wrong magnetic order, or give one to a crystal that really has none.", "Where Cu is beyond divalent, the gap and the moments can be false: r²SCAN with a U gave both to LaCuO₃, whose films are paramagnetic metals (Wang et al., arXiv:2504.07369, 2025).", "With a U, an order of the d orbitals can distort a crystal far more than it really does."], "caution": "The crystal's structure or ground state is in some doubt; see the notes after the results.", "values": {"sites": {"Cs": {"Vzz_1e21_V_per_m2": 1.7, "asymmetry": 0.0, "isotope": "133Cs", "quadrupole_coupling_size_MHz": 0.141, "highest_NQR_line_MHz": 0.03}, "Tl": {"Vzz_1e21_V_per_m2": -14.5, "asymmetry": 0.0}, "Cu": {"Vzz_1e21_V_per_m2": -20.8, "asymmetry": 0.0, "Vzz_axis": "along c", "isotope": "63Cu", "quadrupole_coupling_size_MHz": 110, "highest_NQR_line_MHz": 55.2}, "F1": {"Vzz_1e21_V_per_m2": 10.7, "asymmetry": 0.0}, "F2": {"Vzz_1e21_V_per_m2": 12.5, "asymmetry": 0.05}}}, "structure": {"cell": {"a": 6.189, "c": 9.234}, "sites": [["Cs", "4d", 0, 0.5, 0.25], ["Tl", "2a", 0, 0, 0], ["Cu", "2b", 0, 0, 0.5], ["F", "4e", 0, 0, 0.2518], ["F", "8h", 0.2783, 0.2783, 0]], "relaxed_in": "r²SCAN+U (U = 3 eV on Cu)", "starting_structure": "a calculated one from the Open Quantum Materials Database"}, "ground_state": {"method": "r²SCAN+U", "program": "dft", "energy_above_hull_meV_per_atom": 56, "magnetic_order": "antiferromagnetic"}, "notes_on_the_results": {"notes": ["By Löwdin's projections, Cu's d orbitals hold 9.19 electrons, and dxy + dx²−y² − (dxz + dyz)/2 − dz² is −0.69, with z along the axis of Vzz. These counts move charge from anions to cations, so they compare only between sites with like neighbours, and to about 0.03 electron. A positive imbalance makes Vzz more positive, but uneven p orbitals, which aren't counted, often outweigh it.", "The remaining notes are on the crystal's structure and ground state.", "The crystal's relaxation began in space group Fm-3m with 10 atoms in the primitive cell, and didn't keep that symmetry.", "The electrons with a U may settle in several states, and this is the lowest that a search found in this cell."]}, "run_times": {"this_property": ["r²SCAN+U single point with electric field gradients (20 atoms, 100 k-points, spin-polarised): 21 s on 16 vCPUs (Intel Xeon).", "r²SCAN+U single point (20 atoms, 100 k-points, spin-polarised): 18 s on 16 vCPUs (Intel Xeon).", "Together these used 10 vCPU-minutes."]}}